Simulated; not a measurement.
{"formula": "Na6MnO4", "space_group": "P6_3mc", "property": "electronic permittivity and Born charges", "method": {"name": "HSE06 perturbation theory, with the ions held, on the structure from r²SCAN+U (U = 1.7 eV on Mn), in its magnetic order", "program": "dft", "known_error": "In our tests of HSE06 on 15 magnetic insulators, beside four in which it gave no value or didn't finish, the electronic permittivity was typically 6% from the measured one, and no crystal's mean error was much over 10%, except in two compounds of Eu, whose values were 20 and 51% too high."}, "notes": ["The indices and the reflectance, at normal incidence, hold well below the gap and above the vibrations, and the polarisability is by Clausius and Mossotti's relation. A single permittivity is a mean over directions, and the single index and the reflectance follow from the mean electronic permittivity. The principal indices are listed lowest first, and the birefringence is their spread.", "Tensors have x along a and y in the plane of a and b, and a Born tensor is that of the atom at its site's listed position, with a row for each direction of the field. An element's sites are numbered in the structure's order.", "The structure's stability wasn't tested in HSE06.", "The remaining notes are on the crystal's structure and ground state.", "In our tests on oxides of divalent Mn or Ni, the gap in r²SCAN with a U was mostly too narrow, by up to 1.8 eV.", "r²SCAN+U can choose the wrong magnetic order, or give one to a crystal that really has none."], "caution": "Some of these results are doubtful; see the notes after them.", "values": {"electronic_permittivity": 2.94, "refractive_index": 1.72, "principal_refractive_indices": [1.701, 1.723, 1.723], "birefringence": 0.022, "reflectance_below_the_gap": 0.069, "electronic_polarisability_Å3_per_formula_unit": 13.9, "electronic_permittivity_tensor": [[2.97, 0, 0], [0, 2.97, 0], [0, 0, 2.89]], "born_charges_e": [{"site": "Na1", "mean": 0.99, "tensor": [[0.99, 0.03, -0.03], [0.03, 1.03, 0.01], [-0.07, 0.04, 0.96]]}, {"site": "Na2", "mean": 0.98, "tensor": [[1.03, -0.14, -0.08], [-0.14, 0.87, 0.05], [-0.06, 0.03, 1.02]]}, {"site": "Mn", "mean": 1.67, "tensor": [[1.64, 0, 0], [0, 1.64, 0], [0, 0, 1.74]]}, {"site": "O1", "mean": -1.88, "tensor": [[-1.59, 0, 0], [0, -1.59, 0], [0, 0, -2.46]]}, {"site": "O2", "mean": -1.9, "tensor": [[-2.08, 0.18, -0.21], [0.18, -1.87, 0.12], [-0.13, 0.08, -1.74]]}]}, "structure": {"cell": {"a": 7.636, "c": 5.867}, "sites": [["Na", "6c", 0.1401, 0.8599, 0], ["Na", "6c", 0.4616, 0.5384, 0.3316], ["Mn", "2b", "1/3", "2/3", 0.7262], ["O", "2b", "1/3", "2/3", 0.0697], ["O", "6c", 0.1869, 0.8131, 0.6088]], "relaxed_in": "r²SCAN+U (U = 1.7 eV on Mn)", "starting_structure": "a calculated one from the Materials Project"}, "ground_state": {"method": "r²SCAN+U", "program": "dft", "energy_above_hull_meV_per_atom": 14, "magnetic_order": "ferromagnetic", "kind_of_order_is_decided_in_this_method": false}, "notes_on_the_results": {"notes": ["Where the gap without exact exchange is narrow or closed, as it is here, HSE06's electronic permittivity can be far off.", "The remaining notes are on the crystal's structure and ground state.", "The magnetic order is undecided, since the lowest states are too close to rank with confidence.", "The gap depends on the order: in r²SCAN+U and on the same k-points, another state, with opposed spins and no net moment, has a gap that is 0.14 eV wider."]}, "run_times": {"this_property": ["HSE06 single point (22 atoms, 36 k-points, spin-polarised): 41 s on 16 vCPUs (AMD EPYC).", "HSE06 DFPT permittivity and Born charges with their ground state (22 atoms, 36 k-points, further k-points of its own for the field's response, spin-polarised): 5.4 min on 32 vCPUs (AMD EPYC).", "Together these used 3.1 vCPU-hours."]}}